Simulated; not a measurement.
{"formula": "CoV2O6", "space_group": "C2/m", "property": "magnetic ground state among collinear orders", "method": {"name": "r²SCAN+U (U = 2.3 eV on Co and 1 eV on V)", "program": "dft", "known_error": "On oxides and halides with a U in our tests, it told rightly whether a magnet has a net moment or is an antiferromagnet in 158 of 184, missed measured ordered moments by 0.3 μB on average, and gave an order to 10 of 11 that really have none."}, "notes": ["The moments are spins alone, and a site's is that within a sphere whose radius is about 0.4 of its atom's shortest bond.", "In our tests on oxides, the gap in r²SCAN with a U missed measured ones by 0.5 eV on average, and was about as often too wide as too narrow."], "caution": "Some of these results are doubtful; see the notes after them.", "values": {"magnetic_order": "antiferromagnetic", "kind_of_order_is_decided_in_this_method": false, "net_moment_μB_per_formula_unit": 0.0, "site_moments_μB": {"Co": [2.57, -2.57], "V": [0.05, -0.05]}, "list_of_orders": [{"order": "the ground state's order (spins opposed in none of the Co–Co pairs at 3.46 Å, none at 4.95 Å and all at 6.70 Å)", "energy_meV_per_magnetic_atom": -0.5}, {"order": "parallel spins", "energy_meV_per_magnetic_atom": 0}, {"order": "spins opposed in none of the Co–Co pairs at 3.46 Å, all at 4.95 Å and all at 6.70 Å", "energy_meV_per_magnetic_atom": 0.3}, {"order": "spins opposed in none of the Co–Co pairs at 3.46 Å, all at 4.95 Å and none at 6.70 Å", "energy_meV_per_magnetic_atom": 0.5}, {"order": "spins opposed in all of the Co–Co pairs at 3.46 Å, half at 4.95 Å and all at 6.70 Å", "energy_meV_per_magnetic_atom": 1.1}]}, "measured": ["The measured ordered moment of its Co atoms is 4.77 μB, including a large orbital part, at 4 K, by neutron diffraction, on a powder (Markkula et al., Journal of Solid State Chemistry, 2012). The order that was measured isn't listed here, so this moment says nothing for or against the calculated order.", "An ordered moment that is measured by neutrons includes the orbital part, and in an antiferromagnet is lowered by zero-point fluctuations of the spins, while a calculated one is the spin within a sphere.", "Measured: saturation moment per atom 0.5 μB (powder, in a saturating field, 2 K, SQUID-VSM)."], "structure": {"cell": {"a": 9.269, "b": 3.464, "c": 6.7, "beta": 110.84}, "sites": [["Co", "2a", 0, 0, 0], ["V", "4i", 0.1973, 0, 0.6609], ["O", "4i", 0.0408, 0, 0.7285], ["O", "4i", 0.3066, 0, 0.4343], ["O", "4i", 0.35, 0, 0.888]], "relaxed_in": "r²SCAN+U (U = 2.3 eV on Co and 1 eV on V)", "starting_structure": "a calculated one from the Materials Project"}, "ground_state": {"method": "r²SCAN+U", "program": "dft", "energy_above_hull_meV_per_atom": 0}, "notes_on_the_results": {"notes": ["By their coarse meshes of k-points, the list's energies can be several meV off.", "The magnetic order is undecided, since the lowest states are too close to rank with confidence. One of them has a net moment of 3.0 μB per formula unit, and the values are for another. Spins are parallel out to 4.95 Å, and opposed in all of the Co–Co pairs at 6.70 Å and in all at 6.88 Å. The spins form alternating (001) layers, 6.3 Å apart.", "This is the lowest state found from nine collinear starts. The list's distances and energies, per Co, are from rougher runs with fewer k-points, on the structure relaxed from parallel spins. With the full k-points, and relaxed only where that promised a gain, this state lies 0.5 meV per Co below parallel spins. The gap depends on the order: in r²SCAN+U and on the same k-points, another state, with a net moment of 3.0 μB per formula unit, has a gap that is 0.09 eV narrower. The list leaves out further states, from +0.8 up.", "The electrons with a U may settle in several states, and this is the lowest that a search found in this cell."]}}